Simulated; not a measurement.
{"formula": "Rb3AuO", "space_group": "Pm-3m", "property": "orbital make-up of the electronic states", "method": {"name": "r²SCAN+rVV10, with Löwdin's projections of the states", "program": "our DFT code", "known_error": "In our tests on 61 crystals, our DFT code and VASP agreed within 0.05 eV on a centre and 1 point on a share nine times in ten, but another choice of orbitals often changes a share by 10 to 60% of itself, and typically moves a centre by 0.1 eV, or by 0.3 for an early metal's d and 0.7 for a metal's p."}, "notes": ["Our DFT code projects the states on free atoms' orbitals, made orthogonal by Löwdin's method, and our own script averages over energy, so counts and shares are approximate.", "A shell's centre is the mean energy of the middle 80% of its filled states, over all its element's atoms, and its marks are the means around their 10% and 90% points. Its count includes its share of the bonds, so a formally empty shell has one too.", "What a shell has below the lowest energy that is counted, as in the 2s bands of N, O and F, is left out, so its count can be short.", "Energies are from the valence-band top, and states are counted down to −12 eV, or −17 for Rb 4p. A shell may have gaps between its marks, so its centre is a mean and needn't be a level. Weight in a distant band can pull a mark far out, and the centre too.", "The shares of the highest filled and the lowest empty state are means over any states that are degenerate with them. Those within 0.3 eV can differ, since a flatter band nearby can outweigh that state.", "These states are calculated without spin–orbit coupling, which would split Au 5d and Rb 4p.", "The remaining notes are on the crystal's structure and ground state.", "A real form can lie above another if it is made at high pressure or temperature. DFT can also misrank two forms, as r²SCAN puts rutile above anatase, and hcp Co above bcc.", "The ground state's two gaps alone don't show whether spin–orbit coupling has inverted the bands."], "caution": "Some of these results are doubtful; see the notes after them.", "values": {"filled_shells": {"Rb 4p": {"electrons_per_atom": 6.0, "centre_eV": -11.65, "lower_mark_eV": -12.1, "upper_mark_eV": -11.1}, "Au 5d": {"electrons_per_atom": 10.0, "centre_eV": -3.75, "lower_mark_eV": -3.8, "upper_mark_eV": -3.7}, "O 2p": {"electrons_per_atom": 5.4, "centre_eV": -0.58, "lower_mark_eV": -1.0, "upper_mark_eV": -0.1}}, "shares_within_0.3_eV_of_the_valence_band_top_percent": {"O 2p": 92, "the rest": 8}, "shares_within_0.3_eV_of_the_conduction_band_bottom_percent": {"O 2p": 6, "the rest": 94}, "shares_of_the_highest_filled_state_percent": {"O 2p": 94, "the rest": 6}, "shares_of_the_lowest_empty_state_percent": {"the rest": 100}}, "structure": {"cell": {"a": 5.45}, "sites": [["Rb", "3c", 0, 0.5, 0.5], ["Au", "1a", 0, 0, 0], ["O", "1b", 0.5, 0.5, 0.5]], "relaxed_in": "r²SCAN+rVV10", "starting_structure": "a measured one from the Crystallography Open Database"}, "ground_state": {"method": "r²SCAN+rVV10", "program": "our DFT code", "energy_above_hull_meV_per_atom": 35, "magnetic_order": "none"}, "notes_on_the_results": {"notes": ["The highest energy at which Rb 4p holds most of the states is −11.02 eV, and the next band begins 7.15 eV above that.", "The rest of the states lies in shells that aren't named, such as most elements' outer s, or in no orbital, as between the atoms. At the conduction-band bottom it is so large that the named shells are a poor description. Most metals' empty p shells aren't projected on, so their neighbours' counts and shares take in part of that weight.", "The remaining notes are on the crystal's structure and ground state.", "Another structure of this formula, one built by analogy with a form of Rb₃OCl, in space group Pnma, lies 27 meV per atom below the crystal.", "In r²SCAN+rVV10, a gap as narrow as this crystal's is often half the real one, or less."]}, "run_times": {"this_property": ["Our DFT code, r²SCAN+rVV10 single point with density of states (5 atoms, 6×6×6 k-mesh, 10×10×10 k-mesh for the density of states): 13 s on 4 vCPUs (AMD EPYC)."]}}